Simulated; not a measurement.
{"formula": "La2Rh3Al9", "space_group": "Cmcm", "property": "orbital make-up of the electronic states", "method": {"name": "r²SCAN, with Löwdin's projections of the states", "program": "our DFT code", "known_error": "In our tests on 61 crystals, our DFT code and VASP agreed within 0.05 eV on a centre and 1 point on a share nine times in ten, but another choice of orbitals often changes a share by 10 to 60% of itself, and typically moves a centre by 0.1 eV, or by 0.3 for an early metal's d and 0.7 for a metal's p."}, "notes": ["Our DFT code projects the states on free atoms' orbitals, made orthogonal by Löwdin's method, and our own script averages over energy, so counts and shares are approximate.", "A shell's centre is the mean energy of the middle 80% of its filled states, over all its element's atoms, and its marks are the means around their 10% and 90% points. Its count includes its share of the bonds, so a formally empty shell has one too.", "Energies are from the Fermi level, and states are counted down to −12 eV, or −17 for La 5d and Al 3p. A shell may have gaps between its marks, so its centre is a mean and needn't be a level. Weight in a distant band can pull a mark far out, and the centre too.", "Densities of states are of both spins, and are converged to about 5%, except beside narrow peaks and in dips. Those at the Fermi level are averaged over about 0.1 eV, so beside a steep edge they take in its tail.", "The rest of the states lies in shells that aren't named, such as most elements' outer s, or in no orbital, as between the atoms. Most metals' empty p shells aren't projected on, so their neighbours' counts and shares take in part of that weight.", "The d shell of La is wide enough to take in part of the neighbours' states, so its weight in the filled states and at the Fermi level can be too high.", "The f shell of La is empty in the free atom, so its count is mixed in from other states, and its weight in the filled states and at the Fermi level depends much on the projection."], "values": {"filled_shells": {"La 5d": {"electrons_per_atom": 2.6, "centre_eV": -2.28, "lower_mark_eV": -5.7, "upper_mark_eV": -0.3}, "La 4f": {"electrons_per_atom": 0.2, "centre_eV": -1.72, "lower_mark_eV": -4.4, "upper_mark_eV": -0.3}, "Rh 4d": {"electrons_per_atom": 8.4, "centre_eV": -2.75, "lower_mark_eV": -4.5, "upper_mark_eV": -1.3}, "Al 3p": {"electrons_per_atom": 2.1, "centre_eV": -3.27, "lower_mark_eV": -8.1, "upper_mark_eV": -0.6}}, "states_at_the_fermi_level_per_eV_per_atom": 0.39, "mean_states_per_eV_per_atom_in_ranges_from_the_fermi_level": {"−1.5 to 0 eV": 0.57, "−0.3 to 0 eV": 0.42, "0 to 0.3 eV": 0.28, "0 to 1.5 eV": 0.23}, "shares_at_the_fermi_level_percent": {"Al 3p": 44, "La 5d": 26, "Rh 4d": 18, "La 4f": 2, "the rest": 10}, "states_at_the_fermi_level_per_eV_per_atom_of_its_element": {"La 5d": 0.73, "La 4f": 0.064, "Rh 4d": 0.32, "Al 3p": 0.27}}, "structure": {"cell": {"a": 13.163, "b": 7.738, "c": 9.626}, "sites": [["La", "8g", 0.1611, 0.167, 0.25], ["Rh", "4a", 0, 0, 0], ["Rh", "8e", 0.3293, 0, 0], ["Al", "4c", 0, 0.8658, 0.25], ["Al", "8f", 0, 0.3346, 0.0362], ["Al", "8g", 0.1027, 0.5573, 0.25], ["Al", "16h", 0.1659, 0.1702, 0.5733]], "relaxed_in": "r²SCAN", "starting_structure": "a calculated one from the Materials Project"}, "ground_state": {"method": "r²SCAN", "program": "our DFT code", "energy_above_hull_meV_per_atom": 0, "magnetic_order": "none"}, "notes_on_the_results": {"notes": ["Within 1.5 eV of the Fermi level the density of states, per eV and atom and averaged over about 0.1 eV, is highest (0.69) at −1.40 eV. Within 1.5 eV of the Fermi level it is lowest (0.026) at +0.95 eV."]}, "run_times": {"this_property": ["Our DFT code, r²SCAN single point with density of states (28 atoms, 144 k-points, 700-point k-mesh for the density of states): 72 s on 16 vCPUs (AMD EPYC)."]}}